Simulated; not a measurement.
{"formula": "TiRhIrIn", "space_group": "I-4m2", "property": "Mössbauer parameters", "of": {"nucleus": "193Ir"}, "method": {"name": "r²SCAN", "program": "dft", "known_error": "These runs use's own PAW data, which differ from the ground state's."}, "notes": ["Spin–orbit coupling is left out, which can move the gradients at and beside Ir and In. In our tests it moved some heavy elements' by next to nothing, and Bi's in Bi₂Se₃ by over half."], "structure": {"cell": {"a": 4.219, "c": 7.002}, "sites": [["Ti", "2a", 0, 0, 0], ["Rh", "2c", 0, 0.5, 0.25], ["Ir", "2d", 0, 0.5, 0.75], ["In", "2b", 0, 0, 0.5]], "relaxed_in": "r²SCAN", "starting_structure": "a calculated one from the Alexandria database"}, "values": {"sites": {"Ir": {"isomer_shift_mm_per_s": 0.06, "quadrupole_splitting_mm_per_s": 1.26, "Vzz_1e21_V_per_m2": 8.17, "asymmetry": 0, "Vzz_axis": "along c"}}}, "ground_state": {"method": "r²SCAN", "program": "dft", "energy_above_hull_meV_per_atom": 20, "magnetic_order": "none"}, "notes_on_the_results": {"notes": ["The parameters are for atoms at rest. Velocities are for the γ ray of 73 keV. The splitting has the sign of eQVzz, for the ground level's tabulated quadrupole moment Q of +751 mb (Stone, IAEA, INDC(NDS)-0833, 2021).", "By Löwdin's projections in the DFT code, Ir's d orbitals hold 8.11 electrons, and dxy + dx²−y² − (dxz + dyz)/2 − dz² is −0.06, with z along the axis of Vzz. These counts move charge from anions to cations, so they compare only between sites with like neighbours, and to about 0.03 electron. A positive imbalance makes Vzz more positive, but uneven p orbitals, which aren't counted, often outweigh it.", "The isomer shift is against Ir metal, from the density at the nucleus by a straight line that is fitted to the measured shifts of 7 sites. So few sites make the known error itself unsure, and five of them are complex ions, which we calculated in salts of our own choice."]}, "run_times": {"this_property": ["r²SCAN single point with electric field gradients (4 atoms, 16,384 k-points): 74 s on 4 vCPUs (Intel Xeon).", "r²SCAN single point with electric field gradients on a coarser k-mesh as a check (4 atoms, 19×19×19 k-mesh): 78 s on 4 vCPUs (Intel Xeon).", "r²SCAN single point (4 atoms, 3,456 k-points): 41 s on 4 vCPUs (AMD EPYC).", "Together these used 13 vCPU-minutes."]}}